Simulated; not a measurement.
{"formula": "Y4ZrAl5", "space_group": "P4/mmm", "property": "magnetic ground state among collinear orders", "method": {"name": "r²SCAN", "program": "dft", "known_error": "On metals with no moment on V to Ni or in an f shell in our tests, it told rightly whether a magnet has a net moment or is an antiferromagnet in 4 of 7, gave moments to 7 of 18 that have no magnetic order, and made weak magnets' moments several times too large. Its competing phases and elements may have used any of our builds. Put on one zero, their energies agreed within 0.13 meV per atom in nine of ten, but about one magnetic run in fifty ended in another state."}, "notes": ["The moments are spins alone, and a site's is that within a sphere whose radius is about 0.4 of its atom's shortest bond.", "r²SCAN can give a metal moments that are too large, or that the real one lacks, and can choose the wrong order."], "caution": "Some of these results are doubtful; see the notes after them.", "values": {"magnetic_order": "ferromagnetic", "kind_of_order_is_decided_in_this_method": false, "net_moment_μB_per_formula_unit": 0.67, "magnetisation_T": 0.034, "site_moments_μB": {"Zr": 0.37}, "spin_polarisation_at_fermi_level_percent": -28, "list_of_orders": [{"order": "parallel spins", "energy_meV_per_magnetic_atom": 0}, {"order": "spins opposed in none of the Zr–Zr pairs at 3.61 Å and all at 17.34 Å", "energy_meV_per_magnetic_atom": 0.4}, {"order": "spins opposed in 1/4 of the Zr–Zr pairs at 3.61 Å and none at 17.34 Å (0.2 μB on Zr)", "energy_meV_per_magnetic_atom": 31}, {"order": "spins opposed in all of the Zr–Zr pairs at 3.61 Å and all at 17.34 Å (0.3 μB on Zr)", "energy_meV_per_magnetic_atom": 33}]}, "structure": {"cell": {"a": 3.608, "c": 17.345}, "sites": [["Y", "2g", 0, 0, 0.19], ["Y", "2g", 0, 0, 0.3963], ["Zr", "1a", 0, 0, 0], ["Al", "1d", 0.5, 0.5, 0.5], ["Al", "2h", 0.5, 0.5, 0.0816], ["Al", "2h", 0.5, 0.5, 0.293]], "relaxed_in": "r²SCAN", "starting_structure": "a calculated one from the Alexandria database"}, "ground_state": {"method": "r²SCAN", "program": "dft", "energy_above_hull_meV_per_atom": 72}, "notes_on_the_results": {"notes": ["By their coarse meshes of k-points, the list's energies can be several meV off.", "The polarisation is averaged over about 0.1 eV, and is negative since it favours the minority spin.", "The magnetic order is undecided, since the lowest states are too close to rank with confidence. One of them has opposed spins and no net moment, and the values are for another.", "This is the lowest state found from eight collinear starts. The list's distances and energies, per Zr, are from rougher runs with fewer k-points, on the structure relaxed from parallel spins. With the full k-points, and relaxed only where that promised a gain, the best other state lies 1.6 meV per Zr higher. The list leaves out further states, from +33 up."]}}